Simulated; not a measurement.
{"formula": "Sc5As4S", "space_group": "Immm", "property": "phonon-limited electrical resistivity", "method": {"name": "Harmonic phonons and their coupling to the electrons by linear response in r²SCAN, without spin–orbit coupling, and then the Boltzmann equation, whose result our own script scales to the converged plasma energy", "program": "dft", "known_error": "In our tests it gave 0.35 to 1.6 times the measured resistivities of 37 compounds, and typically 0.85 times."}, "notes": ["The mesh of phonons stands for a supercell 12 Å wide. The electrons' smearing of 0.4 eV, with which the phonons were calculated, can hide a weak charge-density wave. For the sums over the Fermi surface, the phonons and their coupling were interpolated onto a much denser mesh.", "The resistivity that is given without an axis is the inverse of the conductivity's mean over directions, the mean free path is a mean too, and the plasma energy a root mean square.", "In our tests on 20 superconductors, λ in r²SCAN was typically 1.5 times the value inferred from experiment."], "caution": "Some of these results are doubtful; see the notes after them.", "structure": {"cell": {"a": 3.839, "b": 5.425, "c": 19.173}, "sites": [["Sc", "2a", 0, 0, 0], ["Sc", "4i", 0, 0, 0.2001], ["Sc", "4i", 0, 0, 0.3998], ["As", "4j", 0.5, 0, 0.0989], ["As", "4j", 0.5, 0, 0.3014], ["S", "2d", 0.5, 0, 0.5]], "relaxed_in": "r²SCAN", "starting_structure": "a calculated one from the Alexandria database"}, "values": {"resistivity_300K_microohm_cm": 18, "resistivity_by_axis_300K_microohm_cm": {"a": 18, "b": 18, "c": 18}, "resistivity_rise_300K_percent_per_K": 0.39, "resistivity_77K_microohm_cm": 1.7, "resistivity_of_8nm_wire_along_best_of_three_axes_300K_microohm_cm": 36, "current_weighted_mean_free_path_300K_nm": 15, "drude_lifetime_300K_fs": 22, "electronic_thermal_conductivity_by_wiedemann_franz_300K_W_per_m_K": 41, "plasma_energy_eV": 3.5, "plasma_energy_by_axis_eV": {"a": 3.5, "b": 3.6, "c": 3.4}, "root_mean_square_fermi_speed_1e6_m_per_s": 0.68, "states_of_both_spins_at_fermi_level_per_eV_per_atom": 0.2, "electron_phonon_coupling_lambda": 0.16, "transport_electron_phonon_coupling": 0.2, "phonon_energy_below_which_half_of_the_transport_coupling_lies_meV": 28, "phonon_energy_below_which_half_of_the_resistivity_at_77K_lies_meV": 22}, "ground_state": {"method": "r²SCAN", "program": "dft", "energy_above_hull_meV_per_atom": 3, "magnetic_order": "none"}, "notes_on_the_results": {"notes": ["In μΩ cm, the resistivity is 1207 times the transport coupling, λ_tr, over the square of the plasma energy in eV, times 0.92 for how fully 300 K excites the phonons, and times 0.99 for the rest: the current favours the states that scatter least, and the bands change within kT of the Fermi level. The rise with temperature and the value at 77 K are by Ziman's formula, which at 77 K lay 10 to 80% above the full Boltzmann equation in our tests.", "The wire is a square one along b, the best of three directions at right angles, whose walls scatter every electron diffusely. Wires in other directions may differ: in our two tests on cubic metals, they gave up to 7% more in NiAl, and about twice as much in ReO₃.", "The mean free path isn't scaled to the converged plasma energy, and its convergence with the mesh for the Fermi surface wasn't checked. With an eighth of the points on the mesh for the Fermi surface, the resistivity comes out 2% lower, and the wire's differs by 1%. The full mesh's density of states is within 3% of the converged one. The phonons' own mesh wasn't refined. The phonons were calculated directly at none of the wavevectors that would double the primitive cell, so an instability there could be missed."]}, "run_times": {"this_property": ["r²SCAN single point, 2 runs (10 atoms): 4 s (48 k-points) and 16 s (480 k-points) on 4 vCPUs (Intel Xeon 6975P-C).", "r²SCAN relaxation (10 atoms, 240 k-points, 2 steps): 18 s on 4 vCPUs (Intel Xeon 6975P-C).", "r²SCAN DFPT electron–phonon coupling with its ground state, Boltzmann resistivity and Eliashberg equations (10 atoms, 243 k-points, 9-point q-mesh, 4,608-point fine k- and q-mesh): 28 min on 60 vCPUs (Intel Xeon).", "Together these used 28 vCPU-hours."]}}